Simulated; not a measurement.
{"formula": "La3NTe3", "space_group": "C2/m", "property": "effective masses", "method": {"name": "r²SCAN+rVV10 without spin–orbit coupling or phonons, as the bare bands' conductivity masses, averaged over each edge's carriers at 300 K", "program": "The DFT code and BoltzTraP2 26.3.1", "known_error": "In our tests against HSE06 with spin–orbit coupling, r²SCAN's mean masses were 8% off for the electrons of 12 semiconductors and 13% off for the holes of nine, which were mostly too light."}, "notes": ["A carrier's mass is the harmonic mean over directions.", "The distance to the next band is the least at one k-point, among the states within 0.1 eV of the edge.", "Spin–orbit coupling on its heavy atoms can change the masses markedly.", "Coordinates of k are in the reciprocal axes of the conventional cell.", "The remaining notes are on the crystal's structure and ground state.", "The gap in r²SCAN+rVV10 is typically 20 to 30% too narrow, by our tests."], "structure": {"cell": {"a": 8.797, "b": 13.007, "c": 7.905, "beta": 102.78}, "sites": [["La", "4i", 0.1031, 0, 0.3371], ["La", "8j", 0.2049, 0.3555, 0.2197], ["N", "4i", 0.1691, 0, 0.6508], ["Te", "4g", 0, 0.1633, 0], ["Te", "4h", 0, 0.2525, 0.5], ["Te", "4i", 0.3895, 0, 0.1541]], "relaxed_in": "r²SCAN+rVV10", "starting_structure": "a calculated one from the Alexandria database"}, "values": {"electron_mass_mₑ": 0.74, "electron_masses_by_direction_mₑ": {"along [10−1]": 0.61, "at 7° from [101]": 0.65, "along b": 1.1}, "electron_density_of_states_mass_mₑ": 1.0, "effective_density_of_conduction_states_at_300_K_per_cm3": 2.6e+19, "conduction_bottom_at": "near k = (0, 0.83, 0)", "distance_to_the_next_conduction_band_eV": 0.0, "hole_mass_mₑ": 1.0, "hole_masses_by_direction_mₑ": {"at 14° from a": 0.57, "along b": 1.6, "at 14° from the normal to the ab plane": 1.8}, "hole_density_of_states_mass_mₑ": 1.0, "effective_density_of_valence_states_at_300_K_per_cm3": 2.6e+19, "valence_top_at": "zone-boundary point k = (0, 0, 0.5)", "distance_to_the_next_valence_band_eV": 0.46}, "ground_state": {"method": "r²SCAN+rVV10", "program": "dft", "energy_above_hull_meV_per_atom": 32, "magnetic_order": "none"}, "run_times": {"this_property": ["r²SCAN+rVV10 single point with band energies, 6 runs (14 atoms, 3×3×3 k-mesh): from 15 s (bands at 60 k-points) to 60 s (bands at 254 k-points) on 16 vCPUs, summing to 3.5 min.", "r²SCAN+rVV10 single point with band energies (14 atoms, 3×3×3 k-mesh, bands at 1 k-point): 8 s on 4 vCPUs (AMD EPYC).", "BoltzTraP2, band interpolation and Boltzmann transport (14 atoms, 5 bands, 595 irreducible k-points): 23 s on 4 vCPUs (Intel Xeon).", "Together these used 58 vCPU-minutes."]}}